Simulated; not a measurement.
{"formula": "Ba5Ru2O9Cl2", "space_group": "P6_3/mmc", "property": "Mössbauer parameters", "of": {"nucleus": "99Ru"}, "method": {"name": "r²SCAN", "program": "dft", "known_error": "In our tests its isomer shifts missed 11 measured ones by 0.06 mm/s on average, of a range of 1.9."}, "notes": ["The parameters are for atoms at rest. Velocities are for the γ ray of 89.4 keV. The coupling is eQVzz, for the excited level's tabulated quadrupole moment Q of +231 mb (Stone, IAEA, INDC(NDS)-0833, 2021).", "The hyperfine field rests on the calculated magnetic order, leaves out its orbital and dipolar parts, which can be as large, and isn't given as a value. In our tests on two oxides, with parallel spins, it was 0.9 and 2.9 times the measured one.", "The isomer shift is against Ru metal, from the density at the nucleus by a straight line that is fitted to the measured shifts of 11 sites. Four of those are complex ions, which we calculated in salts of our own choice. We haven't compared this nucleus's calculated couplings with measured ones.", "The gradients are those of the magnetic state, whose order, uneven filling of the orbitals or slight distortion can give a site a gradient or an asymmetry that the structure's symmetry forbids.", "The gradient at Ru depends on how its open d shell is filled, which spin–orbit coupling, left out here, can change. In our tests on four salts of Fe with nearly degenerate d orbitals, the splittings were mostly 1.6 to 3 times too large.", "The remaining notes are on the crystal's structure and ground state.", "A non-collinear magnetic order, of which none was calculated, may be lower.", "r²SCAN can choose the wrong magnetic order, or give one to a crystal that really has none."], "caution": "The crystal's structure or ground state is in some doubt; see the notes after the results.", "structure": {"cell": {"a": 5.833, "c": 25.083}, "sites": [["Ba", "2c", "1/3", "2/3", 0.25], ["Ba", "4f", "1/3", "2/3", 0.0828], ["Ba", "4f", "1/3", "2/3", 0.6709], ["Ru", "4e", 0, 0, 0.1941], ["O", "6h", 0.8491, 0.6982, 0.25], ["O", "12k", 0.1599, 0.3198, 0.1562], ["Cl", "4f", "1/3", "2/3", 0.5458]], "relaxed_in": "r²SCAN", "starting_structure": "a measured one from the Crystallography Open Database"}, "values": {"sites": {"Ru": {"isomer_shift_mm_per_s": 0.06, "quadrupole_coupling_mm_per_s": -0.08, "Vzz_1e21_V_per_m2": -1.03, "asymmetry": 0.12, "Vzz_axis": "along c", "contact_hyperfine_field_T": null}}}, "ground_state": {"method": "r²SCAN", "program": "dft", "energy_above_hull_meV_per_atom": 0, "magnetic_order": "antiferromagnetic"}, "notes_on_the_results": {"notes": ["At Ru the calculation gives a contact hyperfine field of size 48.7 T.", "By Löwdin's projections, Ru's d orbitals hold 6.03 electrons, and dxy + dx²−y² − (dxz + dyz)/2 − dz² is 0.00, with z along the axis of Vzz. These counts move charge from anions to cations, so they compare only between sites with like neighbours, and to about 0.03 electron. A positive imbalance makes Vzz more positive, but uneven p orbitals, which aren't counted, often outweigh it.", "The remaining notes are on the crystal's structure and ground state.", "Without a U, the gap in r²SCAN of a compound with moments on an open d shell can be several times too narrow.", "The ground state leaves out spin–orbit coupling, which is strong on Ru, and can change or remove the moments, and with them the order and any gap."]}, "run_times": {"this_property": ["r²SCAN single point with electric field gradients (72 atoms, 30 k-points, spin-polarised): 3.6 min on 16 vCPUs (AMD EPYC).", "r²SCAN single point (72 atoms, 30 k-points, spin-polarised): 5.0 min on 16 vCPUs (AMD EPYC).", "Together these used 2.3 vCPU-hours."]}}